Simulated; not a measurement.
{"formula": "Li2CN2", "space_group": "I4/mmm", "property": "point defect", "of": {"defect": "Ca on Li's site"}, "method": {"name": "DD-RSH-CAM supercell at one k-point, with the atoms held where r²SCAN left them after a search in PBEsol, and corrected for its size", "program": "VASP 6.6.1, with our DFT code for the band gap and the permittivities, and pydefect 0.10.1 for the correction", "known_error": "Seventeen donors' levels were 0.19 eV from measured ones on average, but the six deeper than 0.1 eV were 0.4 off and the worst 1.7."}, "notes": ["Charges from +1 to −1 were calculated, in a supercell of 80 atoms whose images lie 10.3 Å apart. There, at one mean-value k-point, away from Γ, VASP relaxed eleven defect structures with PBEsol, and then, with r²SCAN, the best at each charge that the defect held. A relaxation stops, often at its first step in the second functional, once it is predicted to gain under 4 meV more in the first or 8 meV in the second, and that gain is counted. One that runs out of steps may have up to 50 meV left. The size correction (after Kumagai and Oba) uses a static permittivity of 4.0 to 7.0 by axis.", "Only the nearest neighbours are listed, so longer bonds may be left out.", "The remaining notes are on the crystal's structure and ground state.", "The gap in r²SCAN is typically 20 to 30% too narrow, by our tests."], "caution": "Some of these results are doubtful; see the notes after them.", "structure": {"cell": {"a": 3.656, "c": 8.705}, "sites": [["Li", "4d", 0, 0.5, 0.25], ["C", "2a", 0, 0, 0], ["N", "4e", 0, 0, 0.141]], "relaxed_in": "r²SCAN", "starting_structure": "a measured one from the Crystallography Open Database"}, "values": {"host_band_gap_eV": 6.9, "stable_charges": [1, 0, -1], "transition_levels": [{"charges": "+1/0", "above_valence_band_eV": 5.53, "below_conduction_band_eV": 1.37}, {"charges": "0/-1", "above_valence_band_eV": 5.84, "below_conduction_band_eV": 1.06}]}, "ground_state": {"method": "r²SCAN", "program": "our DFT code", "energy_above_hull_meV_per_atom": 0, "magnetic_order": "none"}, "notes_on_the_results": {"notes": ["VASP then ran DD-RSH-CAM on three of the defect's structures and on the perfect cell, with the atoms held. Those are the states that were stable in r²SCAN or might become so, and the hybrid hasn't tested any other charge. The valence-band top is the perfect cell's highest level, moved by r²SCAN's step from its k-point to the true top, and the gap of 6.9 eV is DD-RSH-CAM's by our DFT code. DD-RSH-CAM's share of exact exchange falls from 100% at short range to 38% at long range, which is the inverse of the crystal's electronic permittivity, and is half way between at 0.4 Å.", "As the Fermi level rises through the gap, the defect's charge goes from +1 to 0, then −1. (+1/0) lies 5.53 eV above the valence-band top and 1.37 eV below the conduction-band bottom. (0/−1) lies 5.84 eV above the valence-band top and 1.06 eV below the conduction-band bottom.", "Counting from the valence-band top, the study from r²SCAN's energies, in HSE06's gap of 4.9 eV, has (+1/0) at 4.06 eV; (0/−1) at 4.34 eV. That puts (+1/0) 0.83 eV and (0/−1) 0.56 eV below HSE06's conduction-band bottom.", "At a charge of +1, it has 4 N at 2.28 Å and 2 C at 2.72 Å, where Li had 4 N at 2.06 Å and 2 C at 2.84 Å, and lies 0.5 Å off the site. At a charge of 0, with one unpaired electron and 59% of the atoms' spin on one Ca and two N, it has 4 N at 2.30 to 2.39 Å, 2 C at 2.71 Å and 4 Li at 2.76 to 2.80 Å, where Li had 4 N at 2.06 Å, 4 Li at 2.59 Å and 2 C at 2.84 Å, and lies 0.5 Å off the site. At a charge of −1, it has 4 N at 2.24 to 2.36 Å and 1 C at 2.40 Å, where Li had 4 N at 2.06 Å, and lies 0.4 Å off the site.", "At a charge of −1, DD-RSH-CAM leaves a force of 1.5 eV/Å, net of any in the perfect cell, on an atom, so that state might gain up to some tenths of an eV by relaxing.", "The remaining notes are on the crystal's structure and ground state.", "Learned potentials relaxed some other structures of this formula and put them higher, and DFT didn't calculate them, so one may still be lower."]}, "run_times": {"this_property": ["Our DFT code, r²SCAN DFPT permittivity and Born charges with their ground state (5 atoms, 147 k-points, further k-points of its own for the field's response): 6 s on 4 vCPUs (AMD EPYC).", "Our DFT code, RPA@r²SCAN dielectric matrix at one q-point with its ground state (5 atoms, 9 k-points, 522 empty bands, 150 eV screening cutoff): 4 s on 4 vCPUs (AMD EPYC).", "Our DFT code, DD-RSH-CAM single point (5 atoms, 75 k-points): 6 s on 16 vCPUs (AMD EPYC).", "Our DFT code, DD-RSH-CAM's screened stand-in single point with band energies (5 atoms, 75 k-points, bands at 1 k-point): 11 s on 16 vCPUs (AMD EPYC).", "Our DFT code, r²SCAN single point (5 atoms, 147 k-points): 4 s on 4 vCPUs (AMD EPYC).", "Our DFT code, HSE06 single point with band energies (5 atoms, 75 k-points, bands at 1 k-point): 4 s on 16 vCPUs (AMD EPYC).", "Our DFT code, r²SCAN single point with band energies (5 atoms, 432 k-points, bands at 4 k-points): 5 s on 4 vCPUs (AMD EPYC).", "Our DFT code, r²SCAN DFPT Γ-point phonons, permittivity and Born charges with their ground state (5 atoms, 147 k-points, further k-points of its own for the field's response): 12 s on 4 vCPUs (AMD EPYC).", "pydefect, finite-size charge corrections, 11 runs: 2 to 4 s each on 4 vCPUs (AMD EPYC), summing to 30 s.", "Its runs, timed or not, include those on the perfect crystal, and the semilocal search for the defect's structures."]}}